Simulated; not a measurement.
{"series": "Capture at the (+3/+2) level of Sn_Zn in wurtzite ZnO, alone and with a neighbouring defect", "what_changes": "the neighbour", "about": "These values are gathered from the members' own records, and the series may have further members that aren't given here. A pair of members is compared in the methods that have both. The methods disagree on it if two put it in opposite orders, each by more than any stated margin, and it's otherwise too close to tell if one is within that margin. Signs are counted likewise. A percentage is null where the mean size is within the margin. Agreement between methods doesn't show that they're right.", "quantities": [{"quantity": "the level above the valence band, in eV", "methods_and_checks": ["DFT, in supercells of 120 to 224 sites, with the screened hybrid HSE06, r²SCAN with 1/ε∞ of exact exchange (DD-r²SCAN), the middle-range hybrid HISS and plain r²SCAN. Each has its own band edges and its own curves, along the line between the two charges' minima. A small v is a vacancy. HSE06's levels passed their lab check, missing 55 measured ones, mostly in Si, Ge and GaN, by 0.13 eV on average (10% of the gap), while HISS's and r²SCAN's failed it. HSE06's differences within a host missed by 0.14 eV, nearly their own mean size, its only three in oxides were about 0.4 eV too shallow, and no gate oxide or silicon nitride was checked."], "members": [{"member": "F_O–Sn_Zn", "note": "+2 is never the stable charge. Its own record has further notes.", "HSE06": 1.88, "DD-r²SCAN": 2.29, "HISS": 2.52, "r²SCAN": 0.89}, {"member": "Si_Zn–Sn_Zn", "note": "+3 is never the stable charge. Its own record has further notes.", "HSE06": 1.3, "DD-r²SCAN": 1.76, "HISS": 1.85, "r²SCAN": 0.42}, {"member": "Sn_Zn–Sn_Zn", "note": "+3 is never the stable charge. Its own record has further notes.", "HSE06": 1.55, "DD-r²SCAN": 1.98, "HISS": 2.07, "r²SCAN": 0.67}], "agreement": {"margin": 0.03, "all methods": {"on_each_member's_sign": {"agree": 3, "disagree": 0}, "on_each_pair's_order": {"agree": 3, "disagree": 0}}, "DD-r²SCAN against HSE06": {"on_each_member's_sign": {"agree": 3, "disagree": 0}, "on_each_pair's_order": {"agree": 3, "disagree": 0}, "mean_difference": 0.433, "mean_absolute_difference_as_percent_of_the_mean_size": 27.5, "mean_absolute_difference_in_changes_between_members_as_percent_of_their_mean_size": 8.6}, "HISS against HSE06": {"on_each_member's_sign": {"agree": 3, "disagree": 0}, "on_each_pair's_order": {"agree": 3, "disagree": 0}, "mean_difference": 0.57, "mean_absolute_difference_as_percent_of_the_mean_size": 36.2, "mean_absolute_difference_in_changes_between_members_as_percent_of_their_mean_size": 20.7}, "r²SCAN against HSE06": {"on_each_member's_sign": {"agree": 3, "disagree": 0}, "on_each_pair's_order": {"agree": 3, "disagree": 0}, "mean_difference": -0.917, "mean_absolute_difference_as_percent_of_the_mean_size": 58.1, "mean_absolute_difference_in_changes_between_members_as_percent_of_their_mean_size": 19.0}}}, {"quantity": "the mean of the two charges' relaxation energies, in eV", "methods_and_checks": ["DFT, in supercells of 120 to 224 sites, with the screened hybrid HSE06, r²SCAN with 1/ε∞ of exact exchange (DD-r²SCAN), the middle-range hybrid HISS and plain r²SCAN. Each has its own band edges and its own curves, along the line between the two charges' minima. A small v is a vacancy. These missed their lab check: 20 in HSE06, mostly in GaN, were too large by 0.17 eV on average (53% of their mean), as an offset and not a factor, though changes within a host were good to 28%."], "members": [{"member": "F_O–Sn_Zn", "note": "+2 is never the stable charge. Its own record has further notes. HSE06's, DD-r²SCAN's, HISS's and r²SCAN's rest on an extended curve."}, {"member": "Si_Zn–Sn_Zn", "note": "+3 is never the stable charge. Its own record has further notes.", "HSE06": 0.83, "DD-r²SCAN": 0.91, "HISS": 1.03, "r²SCAN": 0.65}, {"member": "Sn_Zn–Sn_Zn", "note": "+3 is never the stable charge. Its own record has further notes. HSE06's, DD-r²SCAN's and r²SCAN's rest on an extended curve.", "HSE06": 0.79, "DD-r²SCAN": 0.92, "HISS": 1.04, "r²SCAN": 0.55}]}, {"quantity": "the classical barrier to capturing an electron, in eV, where the level is in the gap and the curves give one under 2.5", "methods_and_checks": ["DFT, in supercells of 120 to 224 sites, with the screened hybrid HSE06, r²SCAN with 1/ε∞ of exact exchange (DD-r²SCAN), the middle-range hybrid HISS and plain r²SCAN. Each has its own band edges and its own curves, along the line between the two charges' minima. A small v is a vacancy. These missed their lab check: half of 16 in HSE06 were 0.12 to 2.3 eV where the measured activation energy is under 0.09, so a high one doesn't show that the real capture is slow."], "members": [{"member": "F_O–Sn_Zn", "note": "+2 is never the stable charge. Its own record has further notes. HSE06's, DD-r²SCAN's, HISS's and r²SCAN's rest on an extended curve.", "HSE06": 0.03, "DD-r²SCAN": 0.0, "HISS": 0.02, "r²SCAN": 0.05}, {"member": "Si_Zn–Sn_Zn", "note": "+3 is never the stable charge. Its own record has further notes. HSE06's, HISS's and r²SCAN's rest on an extended curve.", "r²SCAN": 0.07}, {"member": "Sn_Zn–Sn_Zn", "note": "+3 is never the stable charge. Its own record has further notes. HSE06's and r²SCAN's rest on an extended curve.", "HSE06": 0.09, "r²SCAN": 0.03}]}, {"quantity": "the classical barrier to capturing a hole, in eV, where the level is in the gap and the curves give one under 2.5", "methods_and_checks": ["DFT, in supercells of 120 to 224 sites, with the screened hybrid HSE06, r²SCAN with 1/ε∞ of exact exchange (DD-r²SCAN), the middle-range hybrid HISS and plain r²SCAN. Each has its own band edges and its own curves, along the line between the two charges' minima. A small v is a vacancy. These missed their lab check: half of 16 in HSE06 were 0.12 to 2.3 eV where the measured activation energy is under 0.09, so a high one doesn't show that the real capture is slow."], "members": [{"member": "F_O–Sn_Zn", "note": "+2 is never the stable charge. Its own record has further notes.", "HSE06": 0.06, "r²SCAN": 0.02}, {"member": "Si_Zn–Sn_Zn", "note": "+3 is never the stable charge. Its own record has further notes.", "HSE06": 0.04, "r²SCAN": 0.04}, {"member": "Sn_Zn–Sn_Zn", "note": "+3 is never the stable charge. Its own record has further notes.", "HSE06": 0.07, "r²SCAN": 0.0}]}]}